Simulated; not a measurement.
{"formula": "SrAgAs", "space_group": "P6_3/mmc", "property": "surface energy and band edges", "of": {"face": "(1 0 -1 2)", "termination": "AgAs, with 2 Sr at 0.48 Å beneath it as cut"}, "method": {"name": "r²SCAN on a slab, with HSE06 for the band edges that are marked so", "program": "dft", "known_error": "In our tests on ten faces, ionisation energies were on average 0.4 eV off in HSE06 and 0.8 in r²SCAN, and up to 1.1 and 1.7 too low (MgO), and seven faces' affinities 0.3 and 0.4 eV off on average, and up to 0.9 and 1.2; the surface energy is untested."}, "notes": ["Those differ slightly, which adds to the error of any difference between the runs, and can by itself fail a check.", "The band edges given are the crystal's own.", "The surface stress is rough: in our test on one face of a metal, it went from 0.8 to 1.9 N/m with the mesh and the thickness.", "The cut breaks 11.5 Sr–Ag (3.35 Å), 11.5 Sr–As (3.35 Å) and 3.8 Ag–As (2.62 Å) bonds per nm², for the two new faces together.", "The Sr–Ag pairs were taken for bonds by their distances alone. Here those atoms are at most weakly bonded to each other, so those pairs are better read as contacts.", "The slab is bare and stoichiometric. A learned potential (PET-OMat) chose its cut and starting positions, from which r²SCAN relaxed it, with its middle held. A reconstruction may have been missed."], "caution": "Some of these results are doubtful; see the notes after them.", "structure": {"cell": {"a": 4.537, "c": 8.379}, "sites": [["Sr", "2a", 0, 0, 0], ["Ag", "2c", "1/3", "2/3", 0.25], ["As", "2d", "1/3", "2/3", 0.75]], "relaxed_in": "r²SCAN", "starting_structure": "a measured one from the Crystallography Open Database", "slab": {"atoms": 42, "thickness_A": 20.1, "surface_cell": {"a": 4.54, "b": 11.49, "gamma": 90.0}}}, "values": {"surface_energy_J_per_m2": 0.75, "ionisation_energy_eV": 3.1, "electron_affinity_eV": 3.0, "ionisation_energy_hse06_eV": 3.21, "electron_affinity_hse06_eV": 2.85, "work_function_eV": 3.21, "gap_at_face_eV": 0.0, "tensile_surface_stress_averaged_over_directions_N_per_m": 0.0, "outer_atoms_move_out_from_slab_middle_A": {"Ag": -0.07, "As": -0.18}}, "ground_state": {"method": "r²SCAN", "program": "dft", "energy_above_hull_meV_per_atom": 0, "magnetic_order": "none"}, "notes_on_the_results": {"notes": ["The face has states of its own at the Fermi level. Moments or a larger reconstruction could open a gap and lower the energy.", "In the slab's middle the Fermi level lies 0.1 eV under the crystal's gap. In a thick crystal, charge would pass between the face and the inside and bend the bands, so the ionisation energy and the affinity may be too low by about as much.", "HSE06 was run on a mesh that is coarse for a slab with no gap, so its band edges are less sure.", "The remaining notes are on the crystal's structure and ground state.", "Learned potentials relaxed some other structures of this formula and put them higher, and DFT didn't calculate them, so one may still be lower.", "In r²SCAN, a gap as narrow as this crystal's is often half the real one, or less."]}, "run_times": {"this_property": ["The learned potential PET-OMat, first guess at the structure, which DFT may not use (6 atoms): 8 s on 4 vCPUs (AMD EPYC).", "The learned potential PET-OMat, screening and relaxations of candidate slabs, 3 runs (at most 128 atoms): from 27 s (1 face) to 3.6 min (13 faces) on 16 vCPUs (AMD EPYC), summing to 5.1 min.", "r²SCAN relaxation in a fixed cell, 8 runs (cell with vacuum): from 15 s (24 atoms, 15 k-points, 5 steps) to 91 s (72 atoms, 9 k-points, 4 steps) on 16 vCPUs (AMD EPYC), summing to 6.0 min.", "r²SCAN single point, 6 runs: from 23 s (30 atoms, 21 k-points, cell with vacuum) to 1.7 min (72 atoms, 12 k-points, cell with vacuum) on 16 vCPUs (AMD EPYC), summing to 5.0 min.", "r²SCAN single point, 4 runs: from 22 s (6 atoms, 252 k-points) to 79 s (6 atoms, 1,380 k-points) on 4 vCPUs (AMD EPYC), summing to 3.0 min.", "r²SCAN single point with band energies, 2 runs (cell with vacuum): 1.7 min (42 atoms, 60 k-points, bands at 18 k-points) and 3.4 min (72 atoms, 12 k-points, bands at 14 k-points) on 16 vCPUs (AMD EPYC).", "r²SCAN single point with band energies, 2 runs (6 atoms, bands at 1 k-point): 6 s (144 k-points) and 7 s (196 k-points) on 4 vCPUs (AMD EPYC).", "HSE06 single point (6 atoms, 144 k-points): 15 s on 16 vCPUs (AMD EPYC).", "HSE06 single point with band energies, 2 runs (6 atoms, 144 k-points, bands at 3 k-points): 21 to 28 s each on 16 vCPUs (AMD EPYC).", "HSE06 single point, 2 runs (cell with vacuum): 8.2 min (24 atoms, 15 k-points) and 43 min (30 atoms, 10 k-points) on 16 vCPUs (AMD EPYC).", "HSE06 single point (48 atoms, 4 k-points, cell with vacuum): 2.1 h on 32 vCPUs (AMD EPYC).", "r²SCAN single point, 2 runs (84 k-points, cell with vacuum): 66 s (24 atoms) and 2.3 min (36 atoms) on 16 vCPUs (AMD EPYC).", "r²SCAN single point (24 atoms, 15 k-points, cell with vacuum): 49 s on 4 vCPUs (AMD EPYC).", "r²SCAN single point with band energies (36 atoms, 84 k-points, bands at 22 k-points, cell with vacuum): 2.9 min on 16 vCPUs (AMD EPYC).", "Together these used 88 vCPU-hours.", "These runs were for 3 cuts of its faces together."]}}